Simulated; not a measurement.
{"formula": "MgAuSb", "space_group": "F-43m", "property": "relaxed structure and formation energy", "method": {"name": "r²SCAN", "program": "our DFT code", "known_error": "On compounds other than oxides and halides in our tests, it missed measured formation enthalpies by 0.06 eV per atom and volumes by 1.6% on average. Its competing phases and elements may have used one too. Put on one zero, their energies agreed within 0.13 meV per atom in nine of ten, but about one magnetic run in fifty ended in another state."}, "notes": ["A learned potential took the relaxation's first steps, and DFT finished it. No distortion of lower symmetry was looked for, except any that an order of spins or orbitals brings, so the crystal may be unstable against one.", "The values with spin–orbit coupling rest on a further run, with no atom moved. All the others leave it out. In our tests on six compounds, our DFT code and VASP differed by 0.01 eV per atom on average in the coupling's effect on the formation energy.", "The hull is built from a list of measured and predicted phases of these elements, in the same method. Most of those were relaxed by a learned potential and then loosely by DFT, which in a few left the potential's cell as it was.", "In our tests the cohesive energies of 22 transition metals missed by 0.4 eV per atom on average, and a compound carries its elements' errors in proportion.", "The states at the Fermi level are averaged over about 0.1 eV.", "The formation energy is relative to hcp Mg, fcc Au and rhombohedral Sb.", "Our list of phases has no other structure of this formula, so none was compared."], "structure": {"cell": {"a": 6.478}, "sites": [["Mg", "4a", 0, 0, 0], ["Au", "4c", 0.25, 0.25, 0.25], ["Sb", "4b", 0.5, 0.5, 0.5]], "relaxed_in": "r²SCAN", "before_relaxation": {"source": "a calculated one, made by putting other elements into a structure from the Materials Project or the Crystallography Open Database and relaxing it with the learned potential PET-OMat", "space_group": "F-43m", "cell": {"a": 6.527}, "sites": [["Mg", "4a", 0, 0, 0], ["Au", "4c", 0.25, 0.25, 0.25], ["Sb", "4b", 0.5, 0.5, 0.5]]}}, "values": {"formation_energy_eV_per_atom": -0.482, "energy_above_hull_meV_per_atom": 0, "cohesive_energy_eV_per_atom": 3.04, "band_gap_eV": 0.0, "states_at_fermi_level_per_eV_per_atom": 0.13, "unenhanced_sommerfeld_coefficient_mJ_per_K2_per_mol_of_atoms": 0.31, "density_g_per_cm3": 8.38, "volume_Å3_per_atom": 22.65, "magnetic_order": "none", "formation_energy_with_spin_orbit_eV_per_atom": -0.501, "band_gap_with_spin_orbit_eV": 0.0, "states_at_fermi_level_with_spin_orbit_per_eV_per_atom": 0.13, "dimensions_of_bonding": 3, "is_polar": false, "nearest_neighbours_Å": {"Au–Sb": 2.8, "Mg–Au": 2.8}, "neighbours": {"Mg": "4 Au at 2.80 Å and 6 Sb at 3.24 Å", "Au": "4 Mg at 2.80 Å and 4 Sb at 2.80 Å", "Sb": "4 Au at 2.80 Å and 6 Mg at 3.24 Å"}, "lowest_mixture_of_other_formulas": [{"formula": "MgAu", "space_group": "Pm-3m", "share_of_atoms": 0.667, "formation_energy_eV_per_atom": -0.61, "structure_is_from": "the Materials Project"}, {"formula": "Sb", "share_of_atoms": 0.333}], "energy_above_that_mixture_meV_per_atom": -75}, "notes_on_the_results": {"notes": ["The relaxed crystal is itself among the listed phases, one built by analogy with a form of MgAgSb.", "No lower state came from starting with parallel spins.", "It has no gap, as the valence and conduction bands overlap, by at least 0.55 eV.", "With spin–orbit coupling it has no gap, as the valence and conduction bands overlap by at least 0.69 eV. Without it there is none, as they overlap by at least 0.55 eV. The two overlaps come from different k-points, so a change in them needn't all be the coupling's."]}, "run_times": {"relaxation_and_ground_state": ["The learned potential PET-MAD, first guess at the structure, which DFT may not use (3 atoms): 18 s on 4 vCPUs (AMD EPYC).", "Our DFT code, r²SCAN single point, 4 runs (3 atoms): from 3 s (8×8×8 k-mesh, light settings) to 6 s (8×8×8 k-mesh, spin-polarised, light settings) on 4 vCPUs (Intel Xeon), summing to 18 s.", "Our DFT code, r²SCAN relaxation, 2 runs (3 atoms, 4 steps): 9 s (8×8×8 k-mesh) and 11 s (15×15×15 k-mesh) on 4 vCPUs (Intel Xeon).", "Our DFT code, r²SCAN single point with band energies, 4 runs (3 atoms, 9×9×9 k-mesh): from 5 s (bands at 11 k-points) to 14 s (bands at 108 k-points) on 4 vCPUs (Intel Xeon), summing to 33 s.", "Our DFT code, r²SCAN single point with density of states (3 atoms, 2,000 k-points): 5 s on 4 vCPUs (Intel Xeon 6975P-C).", "Our DFT code, r²SCAN+SOC single point with density of states (3 atoms, 2,000 k-points): 10 s on 4 vCPUs (AMD EPYC 9R45).", "Our DFT code, r²SCAN+SOC single point with band energies (3 atoms, 2,000 k-points, bands at 7 k-points): 12 s on 4 vCPUs (Intel Xeon 6975P-C).", "Together these used 7.7 vCPU-minutes."]}}